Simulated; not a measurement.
{"material": "amorphous Ni₅₃Ir₂₉N₁₃Si₅", "nominal_atomic_percent": {"Ir": 29.0, "N": 13.0, "Ni": 53.0, "Si": 5.0}, "how_its_cells_were_made": "The learned potential PET-MAD-S 1.6 cooled 6 melts of about 100 atoms (starting temperature 3100 to 3300 K) at 67 to 72 K/ps, with its pressure corrected to DFT's, to 45% of their starting temperature, and then to 300 K in a few ps. VASP, in r²SCAN at one k-point, without spin, then relaxed each glass's atoms and volume at 0 K. Springs keep nitrogen atoms from pairing while a cell is hot, so a real melt might lose that nitrogen as gas. So fast a quench leaves more disorder than a real glass has, and the composition may really crystallise or unmix. A quench can leave far fewer Si–N bonds than a sputtered film has.", "cell": "Number 4 of 6. One cell's values scatter about the glass's.", "atoms_in_the_cell": {"Ir": 29, "N": 13, "Ni": 53, "Si": 5}, "structure": {"method": "A learned potential's quench, relaxed in r²SCAN by VASP.", "cubic_cell_side_angstrom": 10.54, "positions_angstrom": {"Ir": [[7.43, 9.79, 1.79], [8.29, 8.31, 4.85], [4.93, 10.11, 5.88], [8.3, 2.26, 5.2], [2.24, 4.6, 9.41], [1.11, 0.67, 7.94], [9.66, 10.49, 5.23], [6.9, 3.24, 7.41], [2.13, 6.02, 4.11], [4.26, 3.4, 8.26], [6.34, 3.14, 3.65], [9.25, 1.61, 7.54], [6.87, 0.15, 4.09], [7.59, 8.16, 7.48], [3.35, 1.31, 1.86], [3.52, 9.84, 8.37], [5.31, 10.52, 10.47], [0.32, 2.81, 9.2], [9.99, 6.43, 4.11], [1.01, 8.5, 4.37], [3.99, 6.01, 0.09], [9.54, 7.54, 8.95], [4.82, 7.7, 6.69], [1.17, 8.64, 8.11], [3.17, 7.07, 8.53], [3.05, 5.21, 6.68], [0.46, 4.91, 5.95], [3.38, 1.54, 6.6], [4.3, 3.37, 0.39]], "N": [[1.96, 1.06, 0.56], [8.67, 4.63, 0.32], [9.77, 1.44, 1.24], [3.13, 2.4, 3.5], [8.64, 5.83, 2.83], [5.44, 4.82, 3.53], [9.85, 2.62, 3.89], [8.42, 10.06, 0.07], [0.67, 4.14, 1.79], [0.99, 10.36, 4.92], [6.02, 6.29, 0.21], [4.69, 8.22, 2.9], [1.82, 8.56, 0.86]], "Ni": [[9.96, 5.2, 9.58], [0.89, 6.14, 8.01], [2.02, 5.27, 1.43], [4.87, 9.95, 2.45], [2.25, 7.43, 6.2], [0.62, 0.4, 1.72], [0.91, 7.54, 2.13], [7.26, 3.68, 1.16], [8.3, 3.32, 9.51], [5.75, 7.84, 1.32], [5.85, 1.68, 1.77], [3.61, 8.36, 4.4], [1.64, 2.91, 0.79], [9.1, 1.16, 2.97], [7.04, 5.84, 3.81], [7.88, 6.28, 10.51], [9.65, 9.28, 2.95], [7.37, 8.67, 10.03], [2.13, 1.01, 4.23], [7.39, 0.01, 6.6], [2.47, 3.43, 4.94], [2.43, 9.41, 2.4], [3.57, 6.96, 2.33], [3.52, 8.55, 0.14], [7.91, 5.68, 8.0], [9.57, 9.66, 7.6], [8.71, 4.04, 3.33], [1.75, 3.21, 7.31], [0.26, 2.35, 5.48], [3.8, 4.1, 2.96], [9.76, 3.23, 1.0], [5.42, 1.14, 8.04], [6.02, 8.17, 4.1], [10.17, 7.47, 6.42], [4.77, 3.6, 5.77], [8.01, 1.45, 0.7], [2.29, 9.87, 6.14], [5.73, 7.13, 9.07], [1.53, 9.96, 10.2], [1.26, 7.14, 10.31], [9.63, 8.71, 0.59], [5.54, 5.35, 7.28], [2.88, 1.59, 9.55], [7.56, 0.46, 9.04], [8.4, 4.82, 5.7], [9.97, 5.63, 1.49], [8.13, 7.46, 2.22], [4.78, 5.9, 4.85], [9.87, 0.58, 9.95], [5.63, 5.32, 1.8], [0.57, 4.03, 3.58], [4.54, 1.39, 4.11], [6.1, 4.68, 9.58]], "Si": [[6.86, 6.6, 5.91], [6.16, 2.29, 9.89], [5.86, 9.44, 8.33], [5.98, 1.75, 5.83], [9.51, 4.02, 7.55]]}}, "density": {"method": "The volume that VASP's r²SCAN gave after the learned potential's quench.", "known_error": "Against 31 measured amorphous metals it was 3% high on average, and its root-mean-square error in a change was 9%.", "g_per_cm3": 12.8}, "resistivity": {"method": "Calculated by the Kubo–Greenwood formula, in r²SCAN without spin, by our plane-wave PAW DFT code, at 500 eV on a shifted 3×3×3 mesh. The formula's delta function is broadened to a half-width of 0.1 eV at 1/e of its height. The conductivity is averaged over the axes. The structure is VASP's relaxed one, with no thermal motion, so the temperature enters only by the Fermi function. Spin–orbit coupling, localisation beyond the cell, and a real sample's impurities, voids and surfaces are left out.", "known_error": "It narrowly missed our bar on 93 measured amorphous metals with under 40% of Mn, Fe and Co. It was about 10% low on average, and the root-mean-square error of the logarithm was 26% (32% among films), against 53% for one constant. By a split made afterwards, the 71 that are based on transition metals give 21% against 28%, with 83% of clearly different pairs in the right order, where our bar is 85%. All ten that measure over 300 µΩ cm came out at 0.4 to 0.7 of that. Only one of the 93 held nitrogen, and none was a boride or phosphide of an early transition metal.", "at_300_k_microohm_cm": 134.0, "at_other_broadenings_microohm_cm": {"0.05 eV": 136.0, "0.2 eV": 131.0, "0.4 eV": 124.0}, "notes_on_the_results": {"cautions": ["Among the checked alloys that were calculated at 100 to 200 µΩ cm, one constant did as well as this method (22%), so a small difference from another such alloy may not be real."]}}, "density_of_states": {"method": "Our sums over the same levels, in r²SCAN without spin, by our plane-wave PAW DFT code, each broadened by exp(−x²/s²) with s = 0.15 eV, and counting both spins.", "known_error": "It wasn't checked against measurements. A measured Sommerfeld coefficient is larger than the bare one, by the electrons' coupling to vibrations and spins.", "at_the_fermi_level_per_ev_and_atom": 0.96}, "run_times": ["r²SCAN ground state and Kubo–Greenwood sums in our DFT code (100 atoms): 185 s on 16 vCPUs (AMD EPYC)."]}